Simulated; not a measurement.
{"formula": "Ce3Pa2PuN6", "space_group": "C2/m", "property": "plasma frequency and Fermi velocity", "method": {"name": "r²SCAN", "program": "The DFT code and BoltzTraP2 26.3.1", "known_error": "In our tests on 28 metals, its plasma frequencies missed the measured ones by 13% in the median and were mostly too high, most of all in the magnets Fe and FeSn, at 1.7 and 2.6 times the measured."}, "notes": ["BoltzTraP2 interpolated the bands from 5852 irreducible k-points. The sums over the Fermi surface are at 300 K, without spin–orbit coupling, averaged over magnetic domains. The plasma frequency is Drude's, unscreened. All electrons are taken to have one mean free path λ, which isn't calculated. Correlations that make electrons heavier are left out.", "In reality an actinide's 5f bands are much changed by spin–orbit coupling and by correlation, which are left out, so these figures are only a rough guide wherever those bands reach the Fermi level.", "These are the figures of the magnetic order that is given, and can change much with that order.", "Where Ce's 4f states lie at the Fermi level, their correlation can make the real velocity and plasma frequency far lower.", "The remaining notes are on the crystal's structure and ground state.", "Few compounds of Pa have been made, so a missing competing phase is likelier than usual.", "r²SCAN leaves the 4f electron of trivalent Ce at the Fermi level, which can make an insulator a metal. A partly filled 4f shell has several states in r²SCAN, and a calculation can end in one that is up to 0.1 eV per atom above the lowest.", "A partly filled 5f shell has several states in r²SCAN, and a calculation can end in one that is up to 0.1 eV per atom above the lowest, with another gap and another ranking of the magnetic orders. In our tests, r²SCAN's volumes for metals with moments on plutonium ran from 6% too small to 10% too large.", "The ground state's moments on plutonium are the spins alone, without the orbital moments that spin–orbit coupling brings. The real moments on plutonium, and their order, may be quite different, and in many such metals they vanish.", "DFT can miss strong correlation in the 5f bands of protactinium and plutonium, so the real states at the Fermi level may be quite different.", "r²SCAN can give a metal moments that are too large, or that the real one lacks, and can choose the wrong order."], "structure": {"cell": {"a": 6.151, "b": 10.649, "c": 6.163, "beta": 109.4}, "sites": [["Ce", "2a", 0, 0, 0], ["Ce", "4g", 0, 0.3354, 0], ["Pa", "4h", 0, 0.1665, 0.5], ["Pu", "2d", 0, 0.5, 0.5], ["N", "4i", 0.2287, 0, 0.7225], ["N", "8j", 0.2474, 0.326, 0.7235]], "relaxed_in": "r²SCAN", "starting_structure": "a calculated one from the Alexandria database"}, "values": {"plasma_frequency_eV": 2.17, "rms_fermi_velocity_1e5_m_per_s": 2.25, "resistivity_times_mean_free_path_1e-16_ohm_m2": 26.4, "lowest_plasma_frequency_eV": 1.76, "highest_plasma_frequency_eV": 2.35, "resistivity_times_mean_free_path_along_best_axis_1e-16_ohm_m2": 22.5, "resistivity_times_mean_free_path_along_worst_axis_1e-16_ohm_m2": 40.1}, "ground_state": {"method": "r²SCAN", "program": "dft", "energy_above_hull_meV_per_atom": 3, "magnetic_order": "antiferromagnetic"}, "notes_on_the_results": {"notes": ["The plasma frequency is 2.35 eV at 16° from a, 2.34 along b and 1.76 at 16° from the normal to the ab plane, with a root mean square of 2.17. On their own k-mesh, these sums have 0.57 states per eV and atom at the Fermi level.", "The resistivity times λ is 22.5 × 10⁻¹⁶ Ω m² at 19° from a, 22.6 along b and 40.1 at 19° from the normal to the ab plane, with a harmonic mean of 26.4."]}, "run_times": {"this_property": ["r²SCAN single point with band energies, 30 runs (24 atoms, 256 k-points, spin-polarised): from 5.5 min (bands at 114 k-points) to 47 min (bands at 320 k-points) on 16 vCPUs, summing to 6.4 h.", "BoltzTraP2, band interpolation and Boltzmann transport, 4 runs (24 atoms, 28 bands): from 4 s (114 irreducible k-points) to 24 s (2,255 irreducible k-points) on 4 vCPUs (AMD EPYC), summing to 44 s.", "BoltzTraP2, band interpolation and Boltzmann transport (24 atoms, 28 bands, 5,852 irreducible k-points): 86 s on 32 vCPUs (AMD EPYC).", "Together these used 104 vCPU-hours."]}}